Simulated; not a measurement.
{"formula": "PtCuGa2", "space_group": "P-1", "property": "plasma frequency and Fermi velocity", "method": {"name": "r²SCAN", "program": "The DFT code and BoltzTraP2 26.3.1", "known_error": "In our tests on 28 metals, its plasma frequencies missed the measured ones by 13% in the median and were mostly too high, most of all in the magnets Fe and FeSn, at 1.7 and 2.6 times the measured."}, "notes": ["BoltzTraP2 interpolated the bands from 2404 irreducible k-points. The sums over the Fermi surface are at 300 K, without spin–orbit coupling. The plasma frequency is Drude's, unscreened. All electrons are taken to have one mean free path λ, which isn't calculated. Correlations that make electrons heavier are left out."], "values": {"plasma_frequency_eV": 5.66, "rms_fermi_velocity_1e5_m_per_s": 8.39, "resistivity_times_mean_free_path_1e-16_ohm_m2": 13.5, "lowest_plasma_frequency_eV": 5.32, "highest_plasma_frequency_eV": 6.09, "resistivity_times_mean_free_path_along_best_axis_1e-16_ohm_m2": 12.1, "resistivity_times_mean_free_path_along_worst_axis_1e-16_ohm_m2": 14.9}, "structure": {"cell": {"a": 4.544, "b": 4.744, "c": 6.507, "alpha": 72.76, "beta": 70.54, "gamma": 72.67}, "sites": [["Pt", "2i", 0.2249, 0.1475, 0.1743], ["Cu", "2i", 0.271, 0.1264, 0.6467], ["Ga", "2i", 0.2209, 0.6847, 0.5043], ["Ga", "2i", 0.2241, 0.7104, 0.0157]], "relaxed_in": "r²SCAN", "starting_structure": "a calculated one from the Alexandria database"}, "ground_state": {"method": "r²SCAN", "program": "dft", "energy_above_hull_meV_per_atom": 112, "magnetic_order": "none"}, "notes_on_the_results": {"notes": ["The plasma frequency is 6.09 eV at 4° from [1−11], 5.55 at 11° from [1−1−1] and 5.32 at 23° from [110], with a root mean square of 5.66. On their own k-mesh, these sums have 0.27 states per eV and atom at the Fermi level.", "The resistivity times λ is 12.1 × 10⁻¹⁶ Ω m² at 9° from [1−11], 13.7 at 9° from [1−1−1] and 14.9 at 25° from [110], with a harmonic mean of 13.5."]}, "run_times": {"this_property": ["r²SCAN single point with band energies, 6 runs (8 atoms, 396 k-points): from 10 s (bands at 320 k-points) to 29 s (bands at 1,202 k-points) on 16 vCPUs, summing to 1.8 min.", "BoltzTraP2, band interpolation and Boltzmann transport, 3 runs (8 atoms, 5 bands): from 12 s (304 irreducible k-points) to 41 s (2,404 irreducible k-points) on 4 vCPUs (AMD EPYC), summing to 67 s.", "Together these used 33 vCPU-minutes."]}}